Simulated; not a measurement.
{"formula": "C10H17N3O4", "space_group": "P2_1", "property": "Bader charges", "method": {"name": "r²SCAN+rVV10, with Bader's analysis of the density", "program": "our DFT code", "known_error": "In our tests on over 100 crystals, our DFT code's and VASP's mean charges of an element differed by 0.01 e in the median, and by about 0.3 e at most, in perchlorates, where our DFT code's match a calculation with all the electrons."}, "notes": ["Sites are numbered by element in the order of the structure's list, and are given only where an element's atoms differ by 0.05 e or more.", "A Bader charge is not an oxidation state: in a salt it's usually smaller, and in an alloy it also counts how the atoms share the space.", "Our own script averages the atoms' charges, and gives any maximum of the density on a bond between two like atoms of a non-metal or metalloid to those atoms.", "The remaining notes are on the crystal's structure and ground state.", "In a crystal of molecules, the gap in r²SCAN+rVV10 was typically 35 to 45% narrower than by G₀W₀ in our tests."], "values": {"mean_charges_e": {"C": 0.57, "H": 0.19, "O": -1.26, "N": -1.31}, "charges_of_unlike_sites_e": {"C1": 0.35, "C2": 0.0, "C3": 0.38, "C4": 0.01, "C5": 1.52, "C6": 0.32, "C7": 1.56, "C8": -0.03, "C9": 0.03, "C10": 1.52, "H1": 0.06, "H2": 0.05, "H3": 0.04, "H4": 0.05, "H5": 0.03, "H6": 0.06, "H7": 0.05, "H8": 0.04, "H9": 0.02, "H10": 0.05, "H11": 0.5, "H12": 0.08, "H13": 0.63, "H14": 0.48, "H15": 0.05, "H16": 0.63, "H17": 0.5, "N1": -1.27, "N2": -1.31, "N3": -1.34}, "mean_basin_volumes_Å3": {"C": 7.1, "H": 5.1, "O": 17.6, "N": 13.5}}, "structure": {"cell": {"a": 6.429, "b": 8.681, "c": 10.091, "beta": 104.01}, "sites": [["C", "2a", 0.0311, 0, 0.4547], ["C", "2a", 0.0803, 0.0381, 0.0288], ["C", "2a", 0.0953, 0.1802, 0.1245], ["C", "2a", 0.187, 0.4408, 0.5306], ["C", "2a", 0.1409, 0.1292, 0.273], ["C", "2a", 0.2403, 0.535, 0.7588], ["C", "2a", 0.1911, 0.8687, 0.4599], ["C", "2a", 0.2167, 0.0799, 0.9296], ["C", "2a", 0.3079, 0.4047, 0.677], ["C", "2a", 0.3578, 0.21, -0.001], ["H", "2a", 0.0526, 0.7485, 0.9018], ["H", "2a", 0.0851, 0.5148, 0.0233], ["H", "2a", 0.1465, 0.9369, 0.0891], ["H", "2a", 0.0989, 0.0864, 0.5318], ["H", "2a", 0.1716, 0.3417, 0.4628], ["H", "2a", 0.1189, 0.1244, 0.8327], ["H", "2a", 0.2669, 0.5329, 0.4884], ["H", "2a", 0.2448, 0.5024, 0.8636], ["H", "2a", 0.2552, 0.2945, 0.709], ["H", "2a", 0.3411, 0.6365, 0.7599], ["H", "2a", 0.3341, 0.3615, 0.1546], ["H", "2a", 0.3129, 0.9839, 0.9084], ["H", "2a", 0.3198, 0.637, 0.2876], ["H", "2a", 0.384, 0.951, 0.6381], ["H", "2a", 0.4808, 0.4014, 0.6898], ["H", "2a", 0.4213, 0.6457, 0.1632], ["H", "2a", 0.458, 0.7742, 0.5865], ["O", "2a", 0.166, 0.7748, 0.3647], ["O", "2a", 0.3239, 0.1375, 0.3483], ["O", "2a", 0.3911, 0.5738, 0.2316], ["O", "2a", 0.4809, 0.7604, 0.0325], ["N", "2a", -0.0199, 0.0688, 0.3184], ["N", "2a", 0.2761, 0.2652, 0.1001], ["N", "2a", 0.3456, 0.8591, 0.5745]], "relaxed_in": "r²SCAN+rVV10", "starting_structure": "a measured one from the Crystallography Open Database"}, "ground_state": {"method": "r²SCAN+rVV10", "program": "our DFT code", "energy_above_hull_meV_per_atom": 117, "magnetic_order": "none"}, "notes_on_the_results": {"notes": ["The remaining notes are on the crystal's structure and ground state.", "Its volume ends 8% smaller than in the measured structure from which it began. The calculation leaves out thermal and zero-point expansion."]}, "run_times": {"this_property": ["Our DFT code, r²SCAN+rVV10 single point with Bader charges (68 atoms, 72 k-points): 47 s on 16 vCPUs (Intel Xeon)."]}}